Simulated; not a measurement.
{"formula": "CdPaI2F6", "space_group": "Cmmm", "property": "electric field gradients and quadrupole couplings", "method": {"name": "r²SCAN+rVV10", "program": "dft", "known_error": "In our tests on 74 crystals, 83 quadrupole couplings of various elements lay typically 10% from the measured ones, and within 25% four times in five, though small ones can be far off."}, "notes": ["The gradients are for atoms at rest. Vzz is the tensor's principal value of largest size. A coupling is the size of eQVzz/h, for the isotope's tabulated quadrupole moment Q (Stone, IAEA, INDC(NDS)-0833, 2021). A site's number counts its element's sites in the structure's order.", "Spin–orbit coupling is left out, which can move the gradients at and beside Pa and I. In our tests it moved some heavy elements' by next to nothing, and Bi's in Bi₂Se₃ by over half.", "The remaining notes are on the crystal's structure and ground state.", "Few compounds of Pa have been made, so a missing competing phase is likelier than usual."], "caution": "Some of these results are doubtful; see the notes after them.", "values": {"sites": {"Cd": {"Vzz_1e21_V_per_m2": -14.5, "asymmetry": 0.23}, "Pa": {"Vzz_1e21_V_per_m2": null}, "I": {"Vzz_1e21_V_per_m2": -63.9, "asymmetry": 0.7, "Vzz_axis": "along c", "isotope": "127I", "quadrupole_coupling_size_MHz": 1063, "highest_NQR_line_MHz": 295}, "F1": {"Vzz_1e21_V_per_m2": 3.02, "asymmetry": 0.29}, "F2": {"Vzz_1e21_V_per_m2": 5.95, "asymmetry": 0.23}}}, "structure": {"cell": {"a": 6.339, "b": 11.086, "c": 6.511}, "sites": [["Cd", "2a", 0, 0, 0], ["Pa", "2c", 0.5, 0, 0.5], ["I", "4i", 0, 0.2483, 0], ["F", "4j", 0, 0.3165, 0.5], ["F", "8o", 0.2606, 0, 0.2665]], "relaxed_in": "r²SCAN+rVV10", "starting_structure": "a calculated one from the Alexandria database"}, "ground_state": {"method": "r²SCAN+rVV10", "program": "dft", "energy_above_hull_meV_per_atom": 82, "magnetic_order": "none"}, "notes_on_the_results": {"notes": ["In 10²¹ V/m², Vzz comes out as −13.7 (asymmetry 0.01) at Pa. That isn't given as a value, since the f shell may be partly filled, and this calculation can't be relied on for which of its orbitals are filled.", "By Löwdin's projections, I's p orbital along the axis of Vzz holds 1.96 electrons, and the two across it 1.62 each on average. These counts move charge from anions to cations, so they compare only between sites with like neighbours, and to about 0.03 electron. In our tests such counts followed large changes of a gradient, but not always those of about 10%.", "At Cd, F1 and F2, a coarser mesh of k-points may change the gradient by up to a quarter, or by 0.04 × 10²¹ V/m² where it is small.", "The remaining notes are on the crystal's structure and ground state.", "In our runs, under 1% of the halogen-rich crystals that began from a measured structure were metals without moments. So the real crystal may distort, split its valences or take moments, and have a gap, though HSE06 seldom opened one in such a metal's own structure."]}, "run_times": {"this_property": ["r²SCAN+rVV10 single point with electric field gradients, 2 runs (10 atoms): 11 s (800 k-points) and 19 s (1,944 k-points) on 16 vCPUs (AMD EPYC).", "r²SCAN+rVV10 single point (10 atoms, 448 k-points): 9 s on 16 vCPUs (AMD EPYC).", "Together these used 10 vCPU-minutes."]}}